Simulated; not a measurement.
{"formula": "SrIrSiO6", "space_group": "P312", "property": "refractive index and optical absorption", "method": {"name": "r²SCAN by independent particles, moved to HSE06's gap, without excitons, local fields, phonons or spin–orbit coupling", "program": "dft", "known_error": "We have no test on magnets, and in our tests on 54 other crystals with direct gaps over 1.2 eV, it missed the refractive index measured below the gap by 3% on average."}, "notes": ["Spin–orbit coupling, which is left out, may change the gap and this spectrum.", "The onsets share the error of HSE06's gap. In our one test on a magnet of a 4d or 5d metal HSE06's gap was about 2 eV wider than the measured one, and in 44 magnetic insulators of 3d metals it missed by 0.7 eV on average.", "The remaining notes are on the crystal's structure and ground state.", "The magnetic orders were compared without spin–orbit coupling, which is strong on Ir, and can change which is lowest.", "r²SCAN can choose the wrong magnetic order, or give one to a crystal that really has none."], "caution": "Some of these results are doubtful; see the notes after them.", "structure": {"cell": {"a": 4.951, "c": 5.405}, "sites": [["Sr", "1a", 0, 0, 0], ["Ir", "1d", "1/3", "2/3", 0.5], ["Si", "1f", "2/3", "1/3", 0.5], ["O", "6l", 0.386, 0.0212, 0.3124]], "relaxed_in": "r²SCAN", "starting_structure": "a calculated one from the Alexandria database"}, "values": {"refractive_index_at_long_wavelengths": 2.31, "electronic_permittivity": 5.39, "refractive_index_at_589_nm": 2.9, "refractive_index_at_589_nm_by_polarisation": {"across c": 3.26, "along c": 2.24}, "birefringence_at_long_wavelengths": 0.42, "birefringence_at_589_nm": 1.503, "abbe_number": null, "onset_of_direct_absorption_at_1_per_μm_eV": 1.71, "onset_above_band_gap_eV": 0.04, "onset_of_direct_absorption_at_10_per_μm_eV": 2.15, "direct_absorption_at_589_nm_per_μm": 6.6, "efficiency_of_an_ideal_solar_cell_0.5_μm_thick_by_direct_absorption_percent": 27.4}, "ground_state": {"method": "r²SCAN", "program": "dft", "energy_above_hull_meV_per_atom": 76, "magnetic_order": "antiferromagnetic"}, "notes_on_the_results": {"notes": ["Every transition is moved up by 1.19 eV, which makes the least direct gap 1.67 eV, as in HSE06. That is also its band gap.", "The transition across r²SCAN's least direct gap is weak: its Kane energy 2|p|²/m is 0.02 eV, as a mean over polarisations (0.03 across c and 0.01 along c). No transition at that point up to 3.0 eV higher has a mean Kane energy of 1 eV.", "Some polarisation reaches 1 per μm at 1.67 eV, and at 2.00 eV all of them do, a spread of 0.33 eV. By axis, it is first reached at 1.70 eV across c and 1.91 eV along c.", "Up to 9 eV, the mean ε₂, smoothed by 0.1 eV, has peaks of 4.1 at 2.4 eV, 4.1 at 3.6 eV, 3.0 at 4.6 eV and 5.1 at 7.7 eV.", "Light of 589 nm lies above the direct gap, so the index there is the real part of a complex one, which we haven't tested and which can change fast with the wavelength. The mean index rises by 0.2894 from 656 to 486 nm, for an Abbe number of 6.6, which doesn't count, since the crystal absorbs at or near those wavelengths.", "The mean indices, the absorption, its onsets and the efficiency are from n and k averaged over the three principal polarisations, whose permittivities are the eigenvalues of the complex tensor. The electronic permittivity is the mean of those eigenvalues in the static limit, and so needn't be the mean index squared. At 589 nm the three polarisations have indices of 2.23, 2.73 and 3.74, and coefficients 4πk/λ of 0.66, 2.1 and 17 per μm. The calculated state has less symmetry than the space group, so the principal polarisations aren't those that the space group singles out, and this spectrum is that of one domain. A figure across c is from ε averaged over that plane. The onsets that are given for single polarisations are for linear ones, which needn't be these. Where the polarisations differ much, a real film or powder can be far from their mean, depending on its grains' size and orientation.", "Sunlight (AM1.5G) offers 23.5 mA/cm² above the band gap of 1.67 eV, of which a film 500 nm thick on a mirror, with no reflection at its front, absorbs 21.8. With only the radiative loss of a perfect absorber with that gap, a film's efficiency would be 27.4%. That is as uncertain as the absorption near the edge.", "The shift exceeds the gap that it corrects, so the strength of the absorption near the edge is uncertain. Where that absorption is strong, the index is uncertain too, even at long wavelengths. In a magnet one shift for all transitions is crude, and those within an ion's own shell, which colour many such crystals, are missing. Its magnetic order, with its orbitals, has less symmetry than the given structure, and so adds to any difference between polarisations. Domains, or warmth, would average that part out. If p, d or f levels of Ir form a band edge, spin–orbit coupling mixes them, which can brighten a weak or forbidden transition, though not one that parity forbids, and can shrink the spread between polarisations.", "The order of its spins splits polarisations that the given structure makes alike, so the spread of the onsets is unsure, and the birefringence may owe something to that order.", "HSE06 can hold up moments and open a false gap in a compound of a 4d or 5d metal that is really a metal, as many ruthenates and molybdates are.", "The remaining notes are on the crystal's structure and ground state.", "Without a U, the gap in r²SCAN of a compound with moments on an open d shell can be several times too narrow."]}, "run_times": {"this_property": ["HSE06 single point with band energies (18 atoms, 45 k-points, bands at 7 k-points, spin-polarised): 71 s on 16 vCPUs (AMD EPYC).", "r²SCAN single point with independent-particle optics (18 atoms, 168 k-points, 84-point k-mesh for the optics, 139 bands, k·p interpolation between the k-points, spin-polarised): 77 s on 16 vCPUs (AMD EPYC).", "r²SCAN single point with independent-particle optics (18 atoms, 168 k-points, 1 k-point for the optics, 41 empty bands, spin-polarised): 29 s on 16 vCPUs (AMD EPYC).", "Together these used 47 vCPU-minutes."]}}